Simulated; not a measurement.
{"formula": "Ti10Sn6B", "space_group": "P-31m", "property": "Mössbauer parameters", "of": {"nucleus": "119Sn"}, "method": {"name": "r²SCAN", "program": "dft", "known_error": "In our tests its isomer shifts missed 27 measured ones by 0.12 mm/s on average, and its splittings were typically a quarter off, and too large for tin(II)."}, "notes": ["The parameters are for atoms at rest. Velocities are for the γ ray of 23.87 keV. The splitting has the sign of eQVzz, for the excited level's tabulated quadrupole moment Q of −132 mb (Stone, IAEA, INDC(NDS)-0833, 2021).", "The hyperfine field rests on the calculated magnetic order, leaves out its orbital and dipolar parts, and isn't given as a value. At Sb in Pd₂MnSb it was 15% too large (Phys. Rev. C 13, OSTI 7362589).", "The isomer shift is against CaSnO₃ or SnO₂, from the density at the nucleus by a straight line that is fitted to the measured shifts of 27 sites. How well it ranks similar crystals hasn't been tested.", "Spin–orbit coupling is left out, which can move the gradients at and beside Sn. In our tests it moved some heavy elements' by next to nothing, and Bi's in Bi₂Se₃ by over half.", "The gradients are those of the magnetic state, whose order, uneven filling of the orbitals or slight distortion can give a site a gradient or an asymmetry that the structure's symmetry forbids.", "Where the asymmetry is near 1, the signs and Vzz's axis say little."], "caution": "The crystal's structure or ground state is in some doubt; see the notes after the results.", "values": {"sites": {"Sn": {"isomer_shift_mm_per_s": 1.71, "quadrupole_splitting_mm_per_s": 1.26, "Vzz_1e21_V_per_m2": -13.4, "asymmetry": 0.93, "Vzz_axis": "at right angles to c", "contact_hyperfine_field_T": null}}}, "structure": {"cell": {"a": 8.039, "c": 5.466}, "sites": [["Ti", "2c", "1/3", "2/3", 0], ["Ti", "2d", "1/3", "2/3", 0.5], ["Ti", "6k", 0.2316, 0, 0.2392], ["Sn", "6k", 0.3965, 0, 0.7478], ["B", "1a", 0, 0, 0]], "relaxed_in": "r²SCAN", "starting_structure": "a guess, made by putting other elements into another crystal's structure, and relaxing or resizing it with learned potentials"}, "ground_state": {"method": "r²SCAN", "program": "dft", "energy_above_hull_meV_per_atom": 0, "magnetic_order": "antiferromagnetic"}, "notes_on_the_results": {"notes": ["At Sn the calculation gives a contact hyperfine field of size 3.9 T.", "By Löwdin's projections, Sn's valence shell holds 1.38 s and 3.27 p electrons, of which the p orbital along the axis of Vzz holds 1.18 electrons, and the two across it 1.05 each on average. These counts move charge from anions to cations, so they compare only between sites with like neighbours, and to about 0.03 electron. In our tests an imbalance of under 0.2 electron followed the gradient poorly. In a few test crystals an s electron was worth about +3.6 mm/s of shift, and a p electron −0.4.", "The remaining notes are on the crystal's structure and ground state.", "Only some starts reach its moments, and DFT often gives such a metal moments that the real one lacks, so this one's may not be real."]}, "run_times": {"this_property": ["r²SCAN single point with electric field gradients, 2 runs (34 atoms, spin-polarised): 65 s (81 k-points) and 1.9 min (245 k-points) on 16 vCPUs (AMD EPYC).", "r²SCAN single point (34 atoms, 180 k-points, spin-polarised): 2.4 min on 16 vCPUs (AMD EPYC).", "Together these used 86 vCPU-minutes."]}}